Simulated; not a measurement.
{"formula": "LaRh2Zn2B", "space_group": "P4/mmm", "property": "barrier to an atom's migration", "of": {"atom": "B", "mechanism": "vacancy", "path": "the easiest that leads in all three directions"}, "method": {"name": "r²SCAN in a supercell, on paths from nudged elastic bands in the learned potential PET-MAD", "program": "The DFT code, with UPET 0.3.1 and ASE 3.30 for the paths", "known_error": ""}, "notes": ["The barrier is the least energy, above the lowest form of one isolated vacancy, at which the hops that were found join into one network in three directions. The energy to make the vacancy, its binding to other defects, and zero-point motion are left out.", "The supercell has 48 atoms and repeats every 10.1 Å, with the crystal's lattice held. The vacancy is neutral, since the crystal is a metal.", "The potential's own figures come from structures that the learned potential PET-MAD relaxed and DFT didn't. The potential was trained on r²SCAN.", "The search follows a limited number of forms and hops, and can miss a lower path.", "Fixed settings of the search for hops, unless a run says otherwise: BFGS relaxes the defect's forms to 0.015 eV/Å or for 150 steps, whichever comes first. Each hop is first relaxed halfway along, in up to 5 of the roomiest ways past the atoms in between. Only hops that may bear on a barrier, and a few more, get a band, by one of those ways. Another way gets one only if its middle lies below that band's top, so a lower way can be missed. A band starts with 5 to 9 images between its ends, and has springs of 1 eV/Å² and the improved tangent. FIRE moves it to 0.3 eV/Å or for 25 steps, and then, with its top image climbing and looser limits for the others, to 0.04 eV/Å or for 80 steps. A band that passes a resting place is split there. A top image that hasn't settled is then moved on its own, by BFGS. A hop is given up if its ends relax to other places, if over 0.12 eV/Å is left on its top image, or if an atom jumps over 2.2 Å between images. In a larger cell BFGS relaxes each form and saddle to 0.01 eV/Å or for 110 steps, with a saddle kept from moving along its unstable mode, or along its band if none is found. It counts as lost there if its fastest atom's distance to one of its 4 nearest neighbours changes by over 0.3 Å. Any band still running 120 minutes into the search is stopped, and so is any relaxation at 180 minutes.", "Fixed settings of the denser bands in PET-MAD: up to 12 hops that still have no saddle, and may decide the easiest path or the barrier that was asked for, get such bands from two starts, and keep the lower. Those have 7 to 35 images between their ends, whatever number the run has set, and springs of 5 eV/Å². FIRE moves them whole for up to 250 steps, and only then do their top images climb, by BFGS. They are given up 220 minutes into the search, and in this potential the search's other two limits on time are 180 minutes longer than usual.", "Fixed settings of DFT's correction of a hop: it takes up to 10 quasi-Newton steps, which start from the potential's force constants and move no atom over 0.2 Å. They end once the next is predicted to change the energy by under 0.02 eV, or 0.06 after the last that is allowed, and that change is added. A saddle whose first forces reach 0.15 eV/Å (rms) is also tested by a step off it, if any step is left."], "caution": "Some of these results are doubtful; see the notes after them.", "structure": {"cell": {"a": 4.133, "c": 5.755}, "sites": [["La", "1a", 0, 0, 0], ["Rh", "2e", 0, 0.5, 0.5], ["Zn", "2h", 0.5, 0.5, 0.2267], ["B", "1b", 0, 0, 0.5]], "relaxed_in": "r²SCAN", "starting_structure": "a calculated one from the Alexandria database"}, "values": {"barrier_in_all_three_directions_eV": 3.79, "hops_calculated_in_DFT": [{"between": "two B sites", "length_Å": 5.76, "direction": "along c", "saddle_above_the_lowest_form_eV": 3.79}], "neighbours_of_the_moving_atom": {"at_the_limiting_saddle": "2 Zn at 1.94 to 2.00 Å and 2 La at 2.49 Å", "nearest_other_atom_there": "Rh at 2.89 Å", "nearest_Zn_there_had_they_not_moved": "1.59 to 1.83 Å", "nearest_Zn_when_it_is_on_its_lattice_site": "8 at 3.32 Å"}, "by_the_learned_potential_alone": {"barrier_in_all_three_directions_without_size_correction_eV": 3.46, "energies_along_the_limiting_hop_without_size_correction_eV": [0.0, 0.81, 2.2, 3.16, 3.46, 3.3, 3.46, 3.06, 2.14, 0.87, 0.0], "limiting_hop_bows_by_Å": 2.7}}, "ground_state": {"method": "r²SCAN", "program": "dft", "energy_above_hull_meV_per_atom": 50, "magnetic_order": "none"}, "notes_on_the_results": {"notes": ["The path also needs 1 other kind of hop, with a lower saddle, which this calculation left to the potential. The search tries no hop longer than 6.3 Å, and the 3.79 eV hop is nearly that long, so it may have missed a lower path. As the potential relaxes it, the path of the 3.79 eV hop bows 2.7 Å, so there may be other ways between its ends, which weren't followed.", "The barrier isn't corrected for the strain between the defect and its periodic copies, which is often worth 0.1 eV. The potential's correction, from a cell of 288 atoms (16.5 Å), wasn't applied, since not every form and saddle could be followed into that cell.", "In the potential, and before any correction for the cell's size, the limiting hop has a resting place on the way, 0.16 eV below the saddle.", "On the potential's vacancy and saddle, r²SCAN found forces of 0.11 eV/Å (rms). Relaxing them in r²SCAN moved atoms by up to 0.12 Å. That took 1 step for the vacancy and 1 step for the saddle.", "Of 3 candidate hops, the potential has a finished band for each. With no correction for the cell's size, it has the limiting hop's top at 3.46 eV. The lowest hops that this calculation left to the potential are one of 5.85 Å along ⟨110⟩, with its top at 2.24 eV; one of 4.13 Å along a, at 2.29 eV.", "The easiest path, which crosses the crystal in the ab plane, takes 2.19 eV with a size correction, by a calculation that rests partly on structures which only the potential relaxed.", "The saddle that limits the potential's easiest path in the larger cell lies there at 1.92 eV, against 2.24 eV in the supercell, so the cell's size may matter more than usual. The potential's own barrier is rough, as any over 3 eV is, since a potential learns few cells that are so squeezed.", "In the supercell the potential has 2.24 eV for the saddle that limits its own easiest path, and on the same structures, with no atom moved, a second potential, PET-OMat, has 2.70 eV."]}, "run_times": {"this_property": ["The learned potential PET-MAD, relaxations and nudged elastic bands for a vacancy's hops, then single points of the smaller cell in PET-OMat (47 atoms, at least 3 paths, minima and saddles relaxed again with 287 atoms): 11 min on 16 vCPUs (Intel Xeon).", "The learned potential PET-MAD, finite-difference Hessian to precondition DFT's steps, 2 runs (47 atoms): 29 to 36 s each on 4 vCPUs (Intel Xeon).", "r²SCAN single point, 4 runs (47 atoms, 4×4×4 k-mesh): 22 to 66 s each on 16 vCPUs (AMD EPYC), summing to 2.9 min.", "Together these used 3.9 vCPU-hours."]}}